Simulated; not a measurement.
{"formula": "TlBaCu2Cl6", "space_group": "C2/c", "property": "plasma frequency and Fermi velocity", "method": {"name": "r²SCAN+U+rVV10 (U = 3 eV on Cu)", "program": "The DFT code and BoltzTraP2 26.3.1", "known_error": "In our tests on 28 metals, its plasma frequencies missed the measured ones by 13% in the median and were mostly too high, most of all in the magnets Fe and FeSn, at 1.7 and 2.6 times the measured."}, "notes": ["These figures depend on the U, and this method can leave a real Mott insulator metallic.", "These are the figures of the magnetic order that is given, and can change much with that order.", "The remaining notes are on the crystal's structure and ground state.", "r²SCAN+U+rVV10 can choose the wrong magnetic order, or give one to a crystal that really has none."], "caution": "Some of these results are doubtful; see the notes after them.", "values": {"plasma_frequency_eV": null, "rms_fermi_velocity_1e5_m_per_s": null, "resistivity_times_mean_free_path_1e-16_ohm_m2": null}, "structure": {"cell": {"a": 12.945, "b": 9.924, "c": 8.802, "beta": 98.51}, "sites": [["Tl", "4e", 0, 0.1203, 0.25], ["Ba", "4e", 0, 0.631, 0.25], ["Cu", "8f", 0.249, 0.3756, 0.248], ["Cl", "8f", 0.0928, 0.3815, 0.1016], ["Cl", "8f", 0.0986, 0.1291, 0.6], ["Cl", "8f", 0.2532, 0.1261, 0.2278]], "relaxed_in": "r²SCAN+U+rVV10 (U = 3 eV on Cu)", "starting_structure": "a calculated one from the Alexandria database"}, "ground_state": {"method": "r²SCAN+U+rVV10", "program": "dft", "energy_above_hull_meV_per_atom": 93, "magnetic_order": "antiferromagnetic"}, "notes_on_the_results": {"notes": ["The sums over the Fermi surface are at 300 K, without spin–orbit coupling. The plasma frequency is Drude's, unscreened. All electrons are taken to have one mean free path λ, which isn't calculated. Correlations that make electrons heavier are left out. The figures below failed a check, so they are only a guide, and aren't given as values.", "The plasma frequency is 1.86 eV along b, 0.11 at 24° from [101] and 0.05 at 2° from [10−1], with a root mean square of 1.08. The root-mean-square velocity is 4.03 × 10⁵ m/s. On their own k-mesh, these sums have 0.076 states per eV and atom at the Fermi level.", "The resistivity times λ is 63.6 × 10⁻¹⁶ Ω m² along b, 9100 at 25° from [101] and 55000 at 3° from [10−1], with a harmonic mean of 189. A product of over 999 isn't given as a value, since it is only rough, and the k-mesh's noise can make it far too low.", "A plasma frequency under 0.2 eV may be mostly the k-mesh's noise.", "These figures fail our check of the slopes at some points, where the interpolated ones are about 8% too shallow.", "The remaining notes are on the crystal's structure and ground state.", "The crystal's relaxation moved far from the starting structure.", "The crystal comes out as a metal with its U, which suits insulators: a U favours moments, and an order of charges or orbitals that would open a gap can be missed."]}, "run_times": {"this_property": ["r²SCAN+U+rVV10 single point with band energies, 64 runs (20 atoms, 75 k-points, spin-polarised): from 85 s (bands at 46 k-points) to 8.1 min (bands at 410 k-points) on 16 vCPUs (Intel Xeon), summing to 5.0 h.", "BoltzTraP2, band interpolation and Boltzmann transport, 5 runs (20 atoms, 4 bands): from 2 s (46 irreducible k-points) to 22 s (2,139 irreducible k-points) on 4 vCPUs (AMD EPYC), summing to 35 s.", "BoltzTraP2, band interpolation and Boltzmann transport, 2 runs (20 atoms, 4 bands): 81 s (6,081 irreducible k-points) and 7.6 min (13,105 irreducible k-points) on 32 vCPUs (AMD EPYC).", "Together these used 84 vCPU-hours."]}}